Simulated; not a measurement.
{"formula": "La2Ni3Ga2", "space_group": "Cmcm", "property": "plasma frequency and Fermi velocity", "method": {"name": "r²SCAN", "program": "The DFT code and BoltzTraP2 26.3.1", "known_error": "In our tests on 28 metals, its plasma frequencies missed the measured ones by 13% in the median and were mostly too high, most of all in the magnets Fe and FeSn, at 1.7 and 2.6 times the measured."}, "notes": ["BoltzTraP2 interpolated the bands from 968 irreducible k-points. The sums over the Fermi surface are at 300 K, without spin–orbit coupling. The plasma frequency is Drude's, unscreened. All electrons are taken to have one mean free path λ, which isn't calculated. Correlations that make electrons heavier are left out."], "values": {"plasma_frequency_eV": 3.0, "rms_fermi_velocity_1e5_m_per_s": 3.2, "resistivity_times_mean_free_path_1e-16_ohm_m2": 18.6, "lowest_plasma_frequency_eV": 2.79, "highest_plasma_frequency_eV": 3.32, "resistivity_times_mean_free_path_along_best_axis_1e-16_ohm_m2": 14.1, "resistivity_times_mean_free_path_along_worst_axis_1e-16_ohm_m2": 24.2}, "structure": {"cell": {"a": 4.112, "b": 17.993, "c": 7.029}, "sites": [["La", "4c", 0, 0.0621, 0.25], ["La", "4c", 0, 0.8539, 0.25], ["Ni", "4c", 0, 0.2273, 0.25], ["Ni", "8f", 0, 0.4407, 0.0683], ["Ga", "8f", 0, 0.3062, 0.5609]], "relaxed_in": "r²SCAN", "starting_structure": "a calculated one from the Alexandria database"}, "ground_state": {"method": "r²SCAN", "program": "dft", "energy_above_hull_meV_per_atom": 88, "magnetic_order": "none"}, "notes_on_the_results": {"notes": ["The plasma frequency is 3.32 eV along a, 2.88 along b and 2.79 along c, with a root mean square of 3.00. On their own k-mesh, these sums have 0.63 states per eV and atom at the Fermi level.", "The resistivity times λ is 14.1 × 10⁻¹⁶ Ω m² along a, 20.4 along b and 24.2 along c, with a harmonic mean of 18.6."]}, "run_times": {"this_property": ["r²SCAN single point with band energies, 7 runs (14 atoms, 200 k-points): from 30 s (bands at 71 k-points) to 73 s (bands at 968 k-points) on 16 vCPUs (Intel Xeon), summing to 5.4 min.", "BoltzTraP2, band interpolation and Boltzmann transport, 4 runs (14 atoms, 9 bands): from 2 s (156 irreducible k-points) to 7 s (968 irreducible k-points) on 4 vCPUs (AMD EPYC), summing to 15 s.", "Together these used 88 vCPU-minutes."]}}